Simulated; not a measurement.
{"formula": "Ni2AsP", "space_group": "P2_1/c", "property": "plasma frequency and Fermi velocity", "method": {"name": "r²SCAN", "program": "The DFT code and BoltzTraP2 26.3.1", "known_error": "In our tests on 28 metals, its plasma frequencies missed the measured ones by 13% in the median and were mostly too high, most of all in the magnets Fe and FeSn, at 1.7 and 2.6 times the measured."}, "notes": ["BoltzTraP2 interpolated the bands from 762 irreducible k-points. The sums over the Fermi surface are at 300 K, without spin–orbit coupling. The plasma frequency is Drude's, unscreened. All electrons are taken to have one mean free path λ, which isn't calculated. Correlations that make electrons heavier are left out."], "structure": {"cell": {"a": 7.093, "b": 6.101, "c": 4.944, "beta": 90.91}, "sites": [["Ni", "4e", 0.087, 0.1983, 0.4909], ["Ni", "4e", 0.3835, 0.6979, 0.4796], ["As", "4e", 0.3775, 0.0701, 0.3116], ["P", "4e", 0.1119, 0.5538, 0.3232]], "relaxed_in": "r²SCAN", "starting_structure": "a calculated one from the Alexandria database"}, "values": {"plasma_frequency_eV": 2.71, "rms_fermi_velocity_1e5_m_per_s": 3.21, "resistivity_times_mean_free_path_1e-16_ohm_m2": 22.8, "lowest_plasma_frequency_eV": 2.46, "highest_plasma_frequency_eV": 2.9, "resistivity_times_mean_free_path_along_best_axis_1e-16_ohm_m2": 20.2, "resistivity_times_mean_free_path_along_worst_axis_1e-16_ohm_m2": 27.2}, "ground_state": {"method": "r²SCAN", "program": "dft", "energy_above_hull_meV_per_atom": 51, "magnetic_order": "none"}, "notes_on_the_results": {"notes": ["The plasma frequency is 2.90 eV at 8° from a, 2.76 along b and 2.46 at 8° from the normal to the ab plane, with a root mean square of 2.71. On their own k-mesh, these sums have 0.37 states per eV and atom at the Fermi level.", "The resistivity times λ is 20.2 × 10⁻¹⁶ Ω m² at 9° from a, 22.2 along b and 27.2 at 9° from the normal to the ab plane, with a harmonic mean of 22.8."]}, "run_times": {"this_property": ["r²SCAN single point with band energies, 5 runs (16 atoms, 224 k-points): from 18 s (bands at 280 k-points) to 61 s (bands at 762 k-points) on 16 vCPUs, summing to 3.0 min.", "BoltzTraP2, band interpolation and Boltzmann transport, 3 runs (16 atoms, 8 bands): from 6 s (280 irreducible k-points) to 9 s (762 irreducible k-points) on 4 vCPUs (AMD EPYC), summing to 22 s.", "Together these used 50 vCPU-minutes."]}}